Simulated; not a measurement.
{"formula": "Ba2PdO4", "space_group": "I4/mmm", "property": "band gap", "method": {"name": "HSE06, without phonons or spin–orbit coupling", "program": "dft", "known_error": "In our tests HSE06 closed several narrow gaps, of up to 0.3 eV, and an optical one of 0.75 eV. A zero can also be false where the real crystal has a lower symmetry."}, "notes": ["The calculation keeps the crystal's symmetry, so it could miss a gap that needs orbitals or charges to order, or atoms to pair.", "The remaining notes are on the crystal's structure and ground state.", "Without a U, r²SCAN can turn an insulating oxide or halide with moments into a metal.", "r²SCAN can give a metal moments that are too large, or that the real one lacks, and can choose the wrong order."], "caution": "Some of these results are doubtful; see the notes after them.", "structure": {"cell": {"a": 4.07, "c": 13.164}, "sites": [["Ba", "4e", 0, 0, 0.3573], ["Pd", "2a", 0, 0, 0], ["O", "4c", 0, 0.5, 0], ["O", "4e", 0, 0, 0.1544]], "relaxed_in": "r²SCAN", "starting_structure": "a calculated one from the Alexandria database"}, "values": {"band_gap_eV": 0.0}, "ground_state": {"method": "r²SCAN", "program": "dft", "energy_above_hull_meV_per_atom": 46, "band_gap_eV": 0.0, "magnetic_order": "ferromagnetic", "kind_of_order_is_decided_in_this_method": false}, "notes_on_the_results": {"notes": ["HSE06 loses the moments that r²SCAN has, so its result is for a state without any.", "The remaining notes are on the crystal's structure and ground state.", "The magnetic order is undecided, since the lowest states are too close to rank with confidence."]}, "run_times": {"this_property": ["HSE06 single point with band energies, 2 runs (7 atoms, 147 k-points, bands at 7 k-points, spin-polarised): 27 to 36 s each on 16 vCPUs (AMD EPYC).", "PBEsol+U single point, 6 runs (7 atoms, 32 k-points, spin-polarised): 5 to 7 s each on 4 vCPUs (AMD EPYC), summing to 38 s.", "PBEsol+U search for the lowest filling of the orbitals (7 atoms, 32 k-points, spin-polarised, light settings): 3 s on 4 vCPUs (AMD EPYC).", "Together these used 20 vCPU-minutes."]}}